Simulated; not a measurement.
{"film": "amorphous In–Ga–Zn oxide (In:Ga:Zn = 3:2:1)", "defect": "an oxygen vacancy", "method": "Plane-wave PAW DFT in VASP 6.6.1, with the potentials In_d, Ga_d_GW, Zn, O and H, at 450 eV, in a periodic amorphous cell of about 72 metal atoms, made self-consistent at the one k-point (¼, ¼, ¼). Each run begins with a rough one in PBEsol, which in a charged cell gives a BRMIX warning, as it starts from neutral atoms. Every run is a single point at a structure that r²SCAN relaxed in our DFT code, in a cell that a learned potential had quenched. A defect's structure is a minimum from a search about one site. It needn't be the lowest there, nor its charge the stable one. The cell has one defect for about 100 O, and a uniform background cancels any charge. Its O are matched to the perfect film's by the least movement, which also names any vacant site, and a distance from the defect is from the nearest of that site and its H. r²SCAN and LAK are meta-GGAs, and HSE06 is a screened hybrid. A quadrupole coupling, as NMR sees it, is C_Q = eQV_zz/h, where V_zz is the largest principal value in size of the electric field gradient at the nucleus, with the atoms at rest and no spin. η is that tensor's asymmetry, from 0 to 1, and near 1 the sign of C_Q means little. Q is 2.85783 for ²H, −25.58 for ¹⁷O, 772 for ¹¹⁵In, 107 for ⁷¹Ga and 122 for ⁶⁷Zn, in mb (Pyykkö, Mol. Phys. 116, 1328, 2018), the last good to 8%. The cores are frozen, so their polarisation is left out. The atoms described are any H, any hydroxyl's O, the nearest metal to any H on metal and, where electrons are trapped, the nearby metal or pair of metals whose spheres gain most s electrons in r²SCAN. Beside an H, those must also match the metals that hold the electrons in our DFT code. If that leaves no O or no metal, the most changed one is added, which is that within 4 Å whose 1s level the defect moves most, up or down. In, Ga and Zn count as bonded to O within 2.65, 2.35 and 2.5 Å, and to H within 2.45, 2.2 and 2.25, and H to O within 1.3.", "film's_making": "The film is modelled by 8 cubic, periodic and stoichiometric cells of 174 atoms, with no surface and no hydrogen of their own. A learned potential cooled each from a melt, at 10 K/ps from 1,900 to 700 K, at no pressure. r²SCAN relaxed the cells to zero pressure, though a cube keeps a shear stress of about 1 GPa, and aged them: it put a vacancy (neutral, and +2) or a proton at each O, or a hydride beside each metal atom, relaxed, undid that and relaxed again, and kept any form that was over 0.04 eV lower with no O–O or metal–metal bond. A wider search can still find lower ones. A sputtered or ALD film isn't made so, and its structure may differ.", "known_errors": "Against PySCF's r²SCAN with all electrons in 11 small molecules, the gradients at In, Ga and Zn were on average 10 to 12% too small with the usual potentials, and 2 to 4% with semicore ones, which free the next s and p shells. With either they were about 4% too small at O, and 3% too large at H. In four cells of amorphous InGaZnO₄, semicore potentials raised In's by 10%, Ga's by 9% and Zn's by 4%. No value here is corrected for that. In five defects' cells with the usual potentials, a cutoff of 600 eV or four k-points moved an element's in r²SCAN by under 1% on average. No larger cell was tried, and no second code has repeated a film.", "lab_check": "Against seven measured couplings of Zn, Ga and O in crystalline oxides and hydroxides, r²SCAN's median miss was 20%, which misses our bar of 15%, LAK's 20% and HSE06's 18%. r²SCAN's were 20 to 26% too small at three Ga, 43% at the one Zn, and up to 17% too large at three O. With semicore potentials, which we tried afterwards, its median miss was 18%. We found none at In or H, or in a film.", "series": "Quadrupole couplings: oxygen vacancies in amorphous In–Ga–Zn oxide (In:Ga:Zn = 3:2:1)", "cell": {"name": "cell 2, site 170", "atoms_with_no_defect": "In36 Ga24 Zn12 O102", "side_Å": 13.08, "film's_density_g/cm³": 6.15}, "charge": "0", "metals_about_the_vacant_site_in_the_perfect_film": "In2Ga", "atoms_within_4_Å_of_the_defect_or_described_below,_by_their_numbers_in_this_cell,_xyz_in_Å": "the vacant site: 0.00 0.00 0.00; In 28: 1.47 0.81 0.50; In 25: -1.87 0.60 1.10; O 81: -1.96 -1.38 0.46; Ga 54: 0.25 -1.68 -1.98; O 97: -1.22 2.40 0.18; O 160: 1.70 -0.61 -2.21; O 146: 0.28 -2.86 -0.56; Ga 51: -0.85 -2.76 0.92; O 164: -0.81 0.34 3.01; O 130: 3.11 -0.81 0.08; O 85: -1.41 -1.32 -2.63; O 77: 2.07 -0.11 2.56; Ga 39: -1.91 2.23 -1.54; O 76: -3.02 0.74 -1.16; O 105: -0.39 2.07 -2.61; Ga 49: 0.57 -0.96 3.22; O 168: 1.53 2.86 1.41; O 144: 0.26 -2.62 2.44; O 80: 3.08 1.89 -0.54; In 11: -3.17 -1.38 -1.49; In 34: 1.09 0.90 -3.51", "about_this_form": ["In r²SCAN this form's highest filled level lies over the conduction edge or within 0.3 eV of it, so in a larger cell the band may take its electrons."], "nuclei": [{"nucleus": "¹⁷O of atom 168", "is": "the most changed O within 4 Å", "neighbours_(and_how_many_O_each_metal_has)": "In at 2.04 Å (5 O), In at 2.07 Å (4 O), In at 2.25 Å (4 O)", "from_the_defect_Å": 3.54, "in_the_perfect_film": "In at 2.07 Å (5 O), In at 2.10 Å (4 O), In at 2.13 Å (5 O)", "moved_from_there_Å": 0.06, "in_the_perfect_film_in_r²SCAN": {"C_Q_MHz": 6.16, "η": 0.33}, "C_Q_MHz": {"r²SCAN": 5.84, "LAK": 5.45, "HSE06": 6.05}, "η": {"r²SCAN": 0.54, "LAK": 0.56, "HSE06": 0.58}}, {"nucleus": "¹¹⁵In of atom 28", "is": "a metal with a share of the trapped electrons", "neighbours": "O at 2.21, 2.25, 2.33 and 2.35 Å; nearest metal Ga at 3.17 Å", "from_the_defect_Å": 1.75, "in_the_perfect_film": "O at 2.04, 2.12, 2.13, 2.17 and 2.23 Å; nearest metal Ga at 3.01 Å", "moved_from_there_Å": 0.3, "s_electrons_gained_in_r²SCAN": 0.21, "in_the_perfect_film_in_r²SCAN": {"C_Q_MHz": -194, "η": 0.3}, "C_Q_MHz": {"r²SCAN": -178, "LAK": -187, "HSE06": -194}, "η": {"r²SCAN": 0.7, "LAK": 0.62, "HSE06": 0.65}}], "other_atoms_within_4_Å": {"columns": "the atom (and its neighbours), its distance from the defect in Å, C_Q in MHz in the perfect film in r²SCAN, the same here in r²SCAN, LAK and HSE06, and η here in r²SCAN", "rows": ["In 25 (5 O, was 6 O) 2.25 158 -193 -191 -204 0.63", "O 81 (In2Ga) 2.44 4.46 5.15 4.80 5.41 0.48", "Ga 54 (4 O) 2.61 -10.9 23.8 23.9 24.7 0.60", "O 97 (In2Ga) 2.70 6.45 6.43 6.15 6.80 0.23", "O 160 (InGa2) 2.86 6.30 5.79 5.49 6.06 0.29", "O 146 (Ga3) 2.93 4.18 4.28 3.97 4.42 0.46", "Ga 51 (4 O) 3.03 9.1 -10.2 -10.3 -10.8 0.55", "O 164 (InGa2) 3.13 6.16 5.91 5.58 6.20 0.33", "O 130 (In2Ga2) 3.22 2.93 -2.68 -2.50 -2.87 0.77", "O 85 (In2Ga) 3.26 4.97 4.68 4.33 4.91 0.69", "O 77 (In3Ga) 3.29 2.26 2.03 1.86 2.06 0.78", "Ga 39 (4 O) 3.31 23.6 24.2 24.2 24.9 0.64", "O 76 (In3Ga) 3.32 -3.25 -3.41 -3.26 -3.52 0.35", "O 105 (In2Ga) 3.35 5.54 5.68 5.25 5.97 0.58", "Ga 49 (4 O) 3.41 10.7 -9.1 -9.2 -9.4 0.93", "O 144 (InGa2) 3.59 6.05 6.04 5.60 6.31 0.19", "O 80 (InGa2) 3.66 4.70 4.93 4.63 5.08 0.69", "In 11 (6 O) 3.77 -217 -218 -218 -229 0.70", "In 34 (5 O) 3.79 -162 -162 -159 -168 0.87"]}, "run_times": ["r²SCAN ground state, with core levels and field gradients, in VASP, 2 runs (173 to 174 atoms): 671 to 818 s each on 16 vCPUs (AMD EPYC, Intel Xeon).", "LAK ground state, with core levels and field gradients, in VASP (173 atoms): 508 s on 16 vCPUs (AMD EPYC).", "HSE06 ground state, with core levels and field gradients, in VASP (173 atoms): 3,265 s on 16 vCPUs (AMD EPYC)."]}